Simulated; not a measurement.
{"formula": "Sr2ZnBiP", "space_group": "P2_1/m", "property": "Seebeck coefficient against doping and temperature", "of": {"carriers": "holes"}, "method": {"name": "Boltzmann equation at a constant relaxation time, on r²SCAN's bands with spin–orbit coupling and without rVV10", "program": "The DFT code and BoltzTraP2 26.3.1", "known_error": "In our tests on 18 doped crystals with gaps under 1 eV in r²SCAN, it missed 76 measured coefficients by 24 μV/K in the median, and nine in ten by under 100. Our checks add no k-points between the lines that a note describes, so a value can occasionally be off by several times what they show, above all where many bands cross near an edge, as in a supercell."}, "notes": ["The undoped values hang on the gap, and the coefficient above all on the assumption that electrons and holes have the same relaxation time. At 300 K they hold only for a perfect crystal, since a real one's defects can outnumber so few carriers.", "Each mass is that of one parabolic band with as many holes and the same conductivity or Seebeck coefficient. Those are of the holes alone, and count the undoped crystal's own among them.", "The values without an axis are for grains of all orientations side by side. In so low a symmetry the axes are the conductivity's principal ones, which are found anew at each doping and temperature.", "While one sign of carrier conducts, the coefficient depends on how the relaxation time changes with energy, and not on its length. The second set of values has scattering in proportion to the density of states, which in doped crystals missed measurements by more, nearly always falling short, and sometimes had the wrong sign.", "The highest power factor is sought among the dopings of 10¹⁷ to 10²¹ per cm³ that give the coefficient the carriers' own sign, and leave the Fermi level within 0.5 eV of the gap.", "Doping only moves the Fermi level in the static crystal's bands, which is crude at 10²¹ per cm³. Phonon drag and polarons are left out, and whether the crystal can be so doped or so heated isn't calculated.", "The remaining notes are on the crystal's structure and ground state.", "Without spin–orbit coupling, the gap in r²SCAN+rVV10 of a compound of Pb, Bi or Po can be far wider than the real one, as it is in PbTe and Bi₂Te₃.", "With spin–orbit coupling a gap in r²SCAN+rVV10 is usually too narrow, so it needn't be nearer the real one than the gap without."], "caution": "Some of these results are doubtful; see the notes after them.", "values": {"net_doping_per_cm3": [1e+18, 1e+19, 1e+20, 1e+21], "seebeck_coefficient_microvolt_per_K": {"300 K": [314, 142, 47, null], "600 K": [347, 230, 92, null], "900 K": [181, 241, 131, null]}, "seebeck_coefficient_with_scattering_by_density_of_states_microvolt_per_K": {"300 K": [253, 86, 9, null], "600 K": [325, 159, 27, null], "900 K": [251, 196, 52, null]}, "seebeck_coefficient_by_axis_microvolt_per_K": {"best conducting": {"300 K": [315, 142, 47, null], "600 K": [370, 231, 93, null], "900 K": [232, 256, 134, null]}, "second": {"300 K": [304, 133, 51, null], "600 K": [226, 236, 95, null], "900 K": [-41, 210, 127, null]}, "third": {"300 K": [319, 145, 40, null], "600 K": [310, 215, 76, null], "900 K": [112, 158, 105, null]}}, "conductivity_over_relaxation_time_1e18_per_ohm_m_s": {"300 K": [0.16, 1.5, 10, null], "600 K": [0.17, 1.3, 9.5, null], "900 K": [0.72, 1.3, 8.5, null]}, "conductivity_over_relaxation_time_by_axis_1e18_per_ohm_m_s": {"best conducting": {"300 K": [0.39, 3.5, 24, null], "600 K": [0.41, 3.1, 23, null], "900 K": [1.6, 3.1, 21, null]}, "second": {"300 K": [0.054, 0.47, 3.5, null], "600 K": [0.059, 0.41, 3.2, null], "900 K": [0.3, 0.44, 2.9, null]}, "third": {"300 K": [0.049, 0.45, 2.7, null], "600 K": [0.056, 0.38, 2.4, null], "900 K": [0.25, 0.4, 2.1, null]}}, "undoped_seebeck_coefficient_microvolt_per_K": {"300 K": 460, "600 K": 235, "900 K": 161}, "undoped_seebeck_coefficient_with_scattering_by_density_of_states_microvolt_per_K": {"300 K": 762, "600 K": 383, "900 K": 257}, "undoped_seebeck_coefficient_by_axis_microvolt_per_K": {"best conducting": {"300 K": 623, "600 K": 322, "900 K": 219}, "second": {"300 K": -66, "600 K": -87, "900 K": -80}, "third": {"300 K": 218, "600 K": 124, "900 K": 89}}, "undoped_conductivity_over_relaxation_time_1e18_per_ohm_m_s": {"300 K": 0.00041, "600 K": 0.092, "900 K": 0.68}, "undoped_conductivity_over_relaxation_time_by_axis_1e18_per_ohm_m_s": {"best conducting": {"300 K": 0.00088, "600 K": 0.2, "900 K": 1.5}, "second": {"300 K": 0.00021, "600 K": 0.043, "900 K": 0.29}, "third": {"300 K": 0.00014, "600 K": 0.033, "900 K": 0.24}}, "undoped_carriers_of_each_sign_per_cm3": {"300 K": 2000000000000000.0, "600 K": 5.5e+17, "900 K": 4.9e+18}, "fermi_level_below_the_valence_band_top_eV": {"300 K": [-0.03, 0.05, 0.23, null], "600 K": [-0.11, 0.01, 0.21, null], "900 K": [-0.11, -0.04, 0.18, null]}, "conductivity_mass_in_electron_masses": {"300 K": [0.17, 0.19, 0.28, null], "600 K": [0.21, 0.22, 0.3, null], "900 K": [0.26, 0.26, 0.33, null]}, "seebeck_mass_in_electron_masses": {"300 K": [0.25, 0.26, 0.34, null], "600 K": [0.28, 0.29, 0.35, null], "900 K": [0.32, 0.32, 0.36, null]}, "highest_power_factor_over_relaxation_time_1e10_W_per_m_K2_s": {"300 K": 3.0, "600 K": 8.5, "900 K": 15}, "doping_at_that_power_factor_per_cm3": {"300 K": 1e+19, "600 K": 4e+19, "900 K": 9e+19}, "seebeck_coefficient_at_that_power_factor_microvolt_per_K": {"300 K": 130, "600 K": 131, "900 K": 140}, "gap_of_these_bands_eV": 0.46}, "structure": {"cell": {"a": 7.585, "b": 4.484, "c": 9.378, "beta": 106.74}, "sites": [["Sr", "2e", 0.1946, 0.25, 0.3932], ["Sr", "2e", 0.2259, 0.25, 0.9733], ["Zn", "2e", 0.5191, 0.25, 0.74], ["Bi", "2e", 0.6938, 0.25, 0.3014], ["P", "2e", 0.8286, 0.25, 0.8235]], "relaxed_in": "r²SCAN+rVV10", "starting_structure": "a calculated one from the Alexandria database"}, "ground_state": {"method": "r²SCAN+rVV10", "program": "dft", "energy_above_hull_meV_per_atom": 3, "magnetic_order": "none"}, "notes_on_the_results": {"notes": ["The undoped crystal's own electrons and holes change the coefficient by 10 μV/K or more up to 10¹⁸ per cm³ at 600 K and up to 10¹⁹ at 900 K, and the second set's often at heavier doping and lower temperature too. Those values hang on the gap, and on giving electrons and holes the same relaxation time. r²SCAN usually makes a gap too narrow.", "The bands have a gap of 0.46 eV, against a gap of 0.60 eV without spin–orbit coupling.", "Within 0.3 eV of their top, the valence bands have maxima at Γ (one valley).", "The sums count the calculated bands' states within 1.2 eV of the band edges, with BoltzTraP2's limit on the Fermi function's argument (fd._FD_XMAX) set to 60. For the second set, our script finds the mean squared velocity at each energy in bins of 0.005 meV, on up to eight randomly shifted k-meshes.", "BoltzTraP2 interpolated the bands from 1,797 k-points that symmetry leaves distinct, and misses further points near the edges by about 1 meV. The crystal's lattice planes lie up to 9.0 Å apart, so each k-point near a band edge was put on a line of 16 across the zone, at right angles to those planes. As a check, the sums were repeated with lines of half as many, and with a Fourier series that is smoother from one line to the next, each time with other random shifts. That changes the given tables of Seebeck coefficients and conductivities by 5% or less, with a coefficient's size taken as at least 86 μV/K and at most 500.", "A null Seebeck coefficient at one doping is where the Fermi level would lie over 0.5 eV beyond the gap, which wasn't calculated."]}, "run_times": {"this_property": ["r²SCAN single point, 2 runs (10 atoms): 10 s (36 k-points) and 22 s (120 k-points) on 4 vCPUs (AMD EPYC).", "r²SCAN single point with band energies (10 atoms, 72 k-points, bands at 134 k-points): 13 s on 16 vCPUs (AMD EPYC).", "r²SCAN single point with band energies, 2 runs (10 atoms, 72 k-points): 16 s (bands at 16 k-points) and 16 s (bands at 15 k-points) on 4 vCPUs (AMD EPYC).", "r²SCAN+SOC single point with band energies, 4 runs (10 atoms, 60 k-points): from 23 s (bands at 39 k-points) to 63 s (bands at 169 k-points) on 16 vCPUs, summing to 2.9 min.", "r²SCAN+SOC single point with band energies, 6 runs (10 atoms, 60 k-points): from 92 s (bands at 230 k-points) to 2.8 min (bands at 231 k-points) on 16 vCPUs (Intel Xeon), summing to 13 min.", "BoltzTraP2, band interpolation and Boltzmann transport, 3 runs (10 atoms, 8 bands): from 50 s (988 irreducible k-points) to 83 s (1,797 irreducible k-points) on 4 vCPUs, summing to 3.2 min.", "BoltzTraP2, band interpolation and search for valleys (10 atoms, 8 bands, 420 irreducible k-points): 13 s on 4 vCPUs (AMD EPYC).", "Together these used 4.5 vCPU-hours."]}}